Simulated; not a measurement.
{"property": "capture of carriers at a defect's level", "host": "α-Al₂O₃", "formula": "Al2O3", "space_group": "R-3c", "defect": "Pt on a site of Al", "symbol": "Pt_Al", "level": "(-2/-3)", "series": ["Capture at the levels of Pt_Al in α-Al₂O₃", "Capture at the (-2/-3) level of Pt_Al in α-Al₂O₃, alone and with a neighbouring defect", "Capture at the (-2/-3) level of defects on a site of Al in α-Al₂O₃", "Capture at the (-2/-3) level of Pt on a cation's site, in several hosts"], "method": "Every value is calculated by DFT, and not measured, in our plane-wave PAW DFT code. Each is under its method's name: the screened hybrid HSE06; DD-r²SCAN, which is r²SCAN with a share of 1/ε∞ = 0.322 of unscreened exact exchange; the middle-range hybrid HISS; or plain r²SCAN, whose gap is too narrow. The cell has 190 sites, on r²SCAN's lattice, with one mean-value k-point and smooth cutoffs centred on 510 eV (HSE06 and HISS) and 570 eV (DD-r²SCAN and r²SCAN). Each charge's start came from a search of many sites, shapes and spins in r²SCAN and HSE06. HSE06 relaxed those starts. To find two states that a downhill path joins, one charge's structure is then given the other charge and relaxed. Each method relaxed both states at those spins, and followed each along the line through the minima, with closed shells kept unpolarised. Lower electronic states were searched for at both minima's structures, and not at the other points. The points take a looser SCF tolerance than the default, which moved a test's energy by under 0.2 meV. Where the carrier leaves its orbital on the defect, the difference of the two curves is extended as a straight line. Levels have Kumagai and Oba's correction (Phys. Rev. B 89, 195205), and count from that method's own band edges. The ions beyond the cell are added, as a second vibration that a point charge displaces, to the relaxation energies, Huang–Rhys factors, light, barriers and cross-sections. Cross-sections follow Alkauskas, Yan and Van de Walle (Phys. Rev. B 90, 075202), on each method's anharmonic curves. All take HSE06's electron–phonon coupling with the bands within 26 meV of the edge, uncorrected for the cell's charge, and a point charge's Sommerfeld factor at HSE06's harmonic mean mass. That analysis is by our own code. There is no spin–orbit coupling, dispersion term, vibrational entropy or narrowing of the gap by vibrations.", "lab_check": {"result": "This kind missed most of the marks that were set before it was compared with measurements. Only its levels passed. The figures are HSE06's, mostly for Si, Ge and GaN, and no gate oxide or silicon nitride was checked.", "levels": "Passed in HSE06 and DD-r²SCAN, and missed in the other two. 55 of 57 were found, and missed by 0.13 eV on average (10% of the gap), and by up to 0.67. DD-r²SCAN's missed by 0.13, HISS's by 0.18 and r²SCAN's by 0.28. Differences within a host missed by 0.14 eV, which is 90% of their mean size, though those over 0.2 eV had the right sign in 93% of pairs. The only three in oxides (Ga₂O₃ and ZnO) were all about 0.4 eV too shallow (34 to 71% of their depth). HSE06's gaps of GaN and AlN are 8% too narrow, and the other hybrids' 5 to 16% too wide. Oxides' gaps may be further off.", "relaxation_energies": "Missed. 20 were too large by 0.17 eV on average (53% of the measured mean), as an offset and not a factor, and the other hybrids' were larger still. In GaN about 0.07 eV of that comes from how the measured ones are defined. Changes within a host were good to 28%, and those over 0.1 eV had the right sign in 96% of pairs. Ten phonon energies were 37% too low, largely as they leave out the ions beyond the cell.", "light": "Missed. All 16 energies were too low, by 0.45 eV on average (17%; DD-r²SCAN's missed by 12% and HISS's by 11%) and by up to 1.3 in ZnO, though changes over 0.2 eV within a host all had the right sign. Ten widths in GaN were within 11% on average, but their order was unreliable.", "cross_sections": "Missed badly. 30 of 44 got a value. The 16 that release under three times their relaxation energy were off by a median factor of 10, and by up to 10⁵. The other 14 were off by a median factor of about 6,000, and by up to 10¹⁰ or more, nearly all too low, as were all 7 at attractive centres.", "barriers": "Missed. The cross-sections' own had a value for only 11, which missed by 0.02 eV on average, or as much as their size. Of the 16 classical barriers on the curves, 8 were under 0.1 eV, and the rest were 0.12 to 2.3 eV. So a high barrier or a small cross-section here doesn't show that the real capture is slow."}, "known_error": "A random sample, of 69 levels of 25 defects, was repeated in HSE06 in a cell about twice as large, at one k-point. In gaps over 2 eV the levels moved by 0.3% of the gap on average, the relaxation energies by 1.5% of their mean and the barriers by 5% of theirs. In narrower gaps those were 1.3%, 7% and 27%, the last mostly in a few cases. Cross-sections typically moved under twofold, but at worst by over 10⁵ (in Ge). By the later, fuller set of those repeats, about one in nine distances between the minima, and one in seven Huang–Rhys factors, moved by 10% or more. Searching 26 crossings in all coordinates changed their barriers by about 20% of their mean, and lowered 5 by over 0.1 eV. In a small cell, VASP's HSE06 repeated 172 sums of the two relaxation energies to 0.3% of their mean in the wider gaps, and to 0.5% in the narrower. In one more it ended in another electronic state, and was 55% higher. A barrier that rests on an extended curve is rough. Searching 47 defects again, with three times the random moves, found a state that was over 0.1 eV lower at 5 of their 154 stable charges (3%), all in oxides.", "definitions": "Q is the mass-weighted distance along the straight line from the higher charge's minimum (x = 0) to the lower's (x = 1). A charge's relaxation energy is its energy at the other's structure above its own minimum. Its phonon energy is from the cell's curvature along Q about that minimum, and its Huang–Rhys factor counts the phonons in its relaxation. A barrier on the curves is the least classical energy at which the two states meet, with the carrier at its band's edge. Tunnelling or a crossing off the line can make a real activation energy far lower, and a repulsive centre's field adds to it. Marcus's is (released − λ)²/4λ, for the mean relaxation energy λ, where the two are within twofold. A capture is inverted if it releases more than the final charge's relaxation energy. Light's energies are vertical ones, between the level and that band's edge. They're given where they lie in the gap and both charges keep the carrier on the defect, and don't show that it glows. A width is at half height, for a Gaussian. It takes one vibration along the line for all those in the cell, and so is narrower than they would give wherever soft and stiff ones both take part. A cross-section is for direct capture by many phonons alone, into one final structure, and is the coefficient over √(3kT/m), with the density-of-states mass. It leaves out capture through excited or hydrogen-like states, other vibrations, Auger capture and light, so a real one can be far larger. The carrier is taken to be in its band, though many oxides trap holes by themselves. A host's atom between the sites, with an empty site beside it, has sometimes just swung aside by about 1 Å, with its bonds whole. A small v is a vacancy.", "notes_with_values_in_HSE06_unless_they_name_another_method": ["Some of these results are doubtful; see the notes after them."], "band_gap_eV": {"HSE06": 8.11, "DD-r²SCAN": 10.15, "HISS": 9.45, "r²SCAN": 7.15}, "level_above_valence_band_eV": {"HSE06": 6.08, "DD-r²SCAN": 7.35, "HISS": 7.0, "r²SCAN": 5.24}, "distance_between_the_minima_u½Å": {"HSE06": 4.52, "DD-r²SCAN": 5.26, "HISS": 5.22, "r²SCAN": 4.27}, "longest_move_of_an_atom_Å": {"HSE06": 0.29, "DD-r²SCAN": 0.34, "HISS": 0.34, "r²SCAN": 0.27}, "part_of_each_relaxation_energy_from_ions_beyond_the_cell_eV": 0.39, "states": [{"charge": -2, "net_spin_μB": 1, "structure_in_HSE06": "One Pt lies 0.69 Å from a 6-fold site of Al, with 4 O at 2.01 to 2.54 Å.", "relaxation_energy_eV": {"HSE06": 1.56, "DD-r²SCAN": 1.69, "HISS": 1.69, "r²SCAN": 1.52}, "phonon_energy_meV": {"HSE06": 22, "DD-r²SCAN": 20, "HISS": 20, "r²SCAN": 23}, "Huang_Rhys_factor": {"HSE06": 58.0, "DD-r²SCAN": 69.0, "HISS": 69.0, "r²SCAN": 54.0}}, {"charge": -3, "net_spin_μB": 0, "structure_in_HSE06": "One Pt lies 0.97 Å from a 6-fold site of Al, with 3 O at 1.96 to 2.36 Å and 1 Al at 2.42 Å.", "relaxation_energy_eV": {"HSE06": 1.61, "DD-r²SCAN": 1.75, "HISS": 1.74, "r²SCAN": 1.6}, "phonon_energy_meV": {"HSE06": 25, "DD-r²SCAN": 24, "HISS": 24, "r²SCAN": 26}, "Huang_Rhys_factor": {"HSE06": 51.0, "DD-r²SCAN": 59.0, "HISS": 58.0, "r²SCAN": 49.0}}], "electron_capture": {"reaction": "Pt_Al(-2) + e⁻ → Pt_Al(-3)", "centre": "repulsive", "energy_released_eV": {"HSE06": 2.03, "DD-r²SCAN": 2.8, "HISS": 2.45, "r²SCAN": 1.91}, "barrier_on_the_curves_eV": {"HSE06": 0.03, "r²SCAN": 0.02}, "Marcus's_barrier_eV": {"HSE06": 0.03, "DD-r²SCAN": 0.17, "HISS": 0.08, "r²SCAN": 0.02}, "emitted_light_eV": {"HSE06": 0.43, "DD-r²SCAN": 1.05, "HISS": 0.71, "r²SCAN": 0.31}, "its_width_at_0_K_eV": {"DD-r²SCAN": 0.58}, "absorbed_light_that_frees_the_carrier_eV": {"HSE06": 3.59, "DD-r²SCAN": 4.5, "HISS": 4.14, "r²SCAN": 3.43}, "doubts_on_the_cross_section": "With the coupling at Pt_Al(-2) instead, HSE06 gives 5.4e-20 cm².", "direct_multiphonon_cross_section_at_300_K_cm²": {"HSE06": 3.6e-21, "DD-r²SCAN": 6.4e-23, "HISS": 9.6e-22, "r²SCAN": 4.7e-21}, "its_range_among_the_hybrids_in_decades": 1.8, "in_HSE06": {"coupling_eV_per_u½Å": 0.0013, "coupling_taken_at": "Pt_Al(-3)", "Sommerfeld_factor_at_300_K": 0.00023, "coefficient_at_300_K_cm³_per_s": 6.8e-14, "cross_section_cm²": {"150 K": 2.3e-22, "450 K": 1.3e-20}, "its_activation_energy_near_300_K_eV": 0.09}}, "hole_capture": {"reaction": "Pt_Al(-3) + h⁺ → Pt_Al(-2)", "centre": "attractive", "energy_released_eV": {"HSE06": 6.08, "DD-r²SCAN": 7.35, "HISS": 7.0, "r²SCAN": 5.24}, "barrier_rests_on_an_extended_curve_in": "DD-r²SCAN and r²SCAN", "barrier_on_the_curves_eV": {"HSE06": "over 2.5", "DD-r²SCAN": "over 2.5", "HISS": "over 2.5", "r²SCAN": "over 2.5"}, "Marcus's_barrier_eV": {"HSE06": "over 2.5", "DD-r²SCAN": "over 2.5", "HISS": "over 2.5", "r²SCAN": 2.17}, "emitted_light_eV": {"HSE06": 4.53, "DD-r²SCAN": 5.65, "HISS": 5.31, "r²SCAN": 3.72}, "its_width_at_0_K_eV": {"HSE06": 0.61, "DD-r²SCAN": 0.6, "HISS": 0.6, "r²SCAN": 0.6}, "absorbed_light_that_frees_the_carrier_eV": {"HSE06": 7.69, "DD-r²SCAN": 9.1, "HISS": 8.73, "r²SCAN": 6.84}, "doubts_on_the_cross_section": "In HSE06 the capture releases over three times its relaxation energy, where one vibration gives far too little, and other routes usually take over. An attractive centre often captures much faster through its hydrogen-like states.", "direct_multiphonon_cross_section_at_300_K_cm²": {"HSE06": "under 1e-24", "DD-r²SCAN": "under 1e-24", "HISS": "under 1e-24", "r²SCAN": "under 1e-24"}, "in_HSE06": {"coupling_eV_per_u½Å": 0.014, "coupling_taken_at": "Pt_Al(-2)", "Sommerfeld_factor_at_300_K": 46.0}}, "agreement_between_methods": {"the_level_lies": {"in the gap's upper half": "HSE06, DD-r²SCAN, HISS and r²SCAN"}, "the_lower_barrier_on_the_curves_is": {"the electron's": "HSE06, DD-r²SCAN, HISS and r²SCAN"}, "the_electron's_capture_is": {"inverted": "HSE06, DD-r²SCAN, HISS and r²SCAN"}, "the_hole's_capture_is": {"inverted": "HSE06, DD-r²SCAN, HISS and r²SCAN"}, "range_of_λ_among_the_hybrids_as_percent_of_its_mean": 8}, "atoms_in_HSE06": {"orbital_that_takes_the_carrier": "By Löwdin's projections at x = 0.5 and one k-point, which can make like atoms differ, it has 64% on Pt1 (mostly d) and 8% on O3 (mostly p), and 0% on the half of the atoms that is furthest from the defect.", "bonds_and_near_distances_that_change_most_Å_from_-2_to_-3": ["O3–Pt1 2.126 → 2.363", "Al1–O4 1.990 → 2.095", "Al2–O8 2.005 → 2.108", "Al2–O7 2.011 → 2.112", "Al3–O4 1.945 → 1.858", "Al1–O6 1.961 → 2.045"], "columns": "atom | place at x = 0, in Å from the defect's middle | move to x = 1, in Å | moments at x = 0 and 1, in μB | Bader charges likewise", "nearest_atoms": ["Pt1 | 0.00 0.00 0.00 | -0.19 0.07 0.21 | 0.71 0.00 | 0.43 -0.23", "O1 | -0.64 1.89 0.20 | 0.06 0.09 -0.04 | 0.04 0.00 | -1.59 -1.58", "O2 | -0.89 -1.81 0.17 | 0.03 0.00 0.01 | 0.03 0.00 | -1.59 -1.59", "O3 | 2.11 -0.14 0.24 | 0.06 -0.01 -0.04 | 0.08 0.00 | -1.60 -1.68", "Al1 | -2.18 1.38 1.03 | 0.04 -0.09 -0.07 | 0.01 0.00 | 2.59 2.56", "O4 | -1.50 0.09 2.38 | -0.10 -0.08 0.14 | 0.01 0.00 | -1.73 -1.74", "O5 | -2.89 -0.14 0.18 | -0.13 -0.06 0.01 | 0.02 0.00 | -1.73 -1.74", "Al2 | 0.20 -0.01 3.12 | -0.02 0.00 -0.13 | 0.00 0.00 | 2.58 2.57", "Al3 | -2.17 1.37 3.68 | 0.00 -0.01 -0.01 | 0.00 0.00 | 2.59 2.59", "O6 | -3.64 1.38 2.35 | 0.00 -0.01 0.00 | 0.00 0.00 | -1.73 -1.73", "O7 | -0.52 -1.27 4.51 | 0.01 -0.02 0.01 | 0.00 0.00 | -1.73 -1.72", "O8 | 1.66 -0.01 4.50 | 0.01 -0.01 -0.01 | 0.00 0.00 | -1.73 -1.72"]}, "curves_in_HSE06": {"columns": "x | Q in u½Å | the cell's energy in eV above its own minimum, of Pt_Al(-2) | of Pt_Al(-3). Brackets mark a point that the curve leaves out, as one charge's electrons are changing their state there or before it, and a dash one that wasn't obtained.", "points": ["-1.44 | -6.50 | 2.619 | –", "-1.08 | -4.88 | 1.418 | (4.236)", "-0.72 | -3.26 | 0.612 | 3.059", "-0.35 | -1.59 | 0.142 | 2.034", "0.00 | 0.00 | 0.000 | 1.213", "0.25 | 1.13 | 0.071 | 0.729", "0.50 | 2.26 | 0.283 | 0.346", "0.75 | 3.39 | 0.643 | 0.092", "1.00 | 4.52 | 1.161 | 0.000", "1.31 | 5.93 | 2.060 | 0.168", "1.58 | 7.15 | 3.103 | 0.626", "1.85 | 8.35 | 4.423 | 1.427", "2.11 | 9.54 | 6.072 | 2.631"]}, "host_crystal": {"primitive_cell_Å": ["-4.7596 0.0000 0.0000", "2.3798 -4.1219 0.0000", "-2.3798 1.3740 4.3321"], "supercell_matrix": [[-2, -3, -1], [0, 2, -1], [3, 0, -1]], "nearest_image_Å": 12.7, "means_over_directions_in_r²SCAN": {"optical_permittivity": 3.1, "static_permittivity": 10.1, "mean_longitudinal_optical_phonon_meV": 108}, "masses_of_one_band_and_valley_in_HSE06": {"electron": {"density_of_states": 0.38, "harmonic_mean": 0.38}, "hole": {"density_of_states": 2.1, "harmonic_mean": 0.9}}}, "notes_on_the_results": {"notes_with_values_in_HSE06_unless_they_name_another_method": ["Pt_Al(-2) is never the lowest charge (a negative U), by at least 0.00 eV: -1 and -3 are equal at 6.08 eV from the valence band's edge."]}, "run_times": ["HSE06 relaxation and search for lower electronic states in our DFT code, 3 runs (190 atoms): 19 to 31 s each on one H100.", "HSE06 in our DFT code: both charges' relaxations, the points of both curves, and the searches for lower electronic states (190 atoms): 173 s on one H100.", "HSE06 relaxation of the perfect supercell, and band edges in the primitive cell, in our DFT code (190 atoms): 22 s on one H200.", "HSE06 electron–phonon couplings with the band edges in our DFT code (190 atoms): 117 s on one H100.", "DD-r²SCAN in our DFT code: both charges' relaxations, the points of both curves, and the searches for lower electronic states (190 atoms): 240 s on one H100.", "DD-r²SCAN relaxation of the perfect supercell, and band edges in the primitive cell, in our DFT code (190 atoms): 15 s on one H100.", "HISS in our DFT code: both charges' relaxations, the points of both curves, and the searches for lower electronic states (190 atoms): 218 s on one H100.", "HISS relaxation of the perfect supercell, and band edges in the primitive cell, in our DFT code (190 atoms): 28 s on one H200.", "r²SCAN in our DFT code: both charges' relaxations, the points of both curves, and the searches for lower electronic states (190 atoms): 686 s on 32 vCPUs (Intel Xeon 6975P-C).", "r²SCAN relaxation of the perfect supercell, and band edges in the primitive cell, in our DFT code (190 atoms): 20 s on 32 vCPUs (Intel Xeon)."]}